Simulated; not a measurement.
{"formula": "YInI4", "space_group": "C2/m", "property": "relaxed structure and formation energy", "method": {"name": "r²SCAN+rVV10", "program": "our DFT code", "known_error": "On layered crystals in our tests, it missed measured formation enthalpies by 0.08 eV per atom and volumes by 1.9% on average. Its competing phases and elements may have used any of our builds. Put on one zero, their energies agreed within 0.13 meV per atom in nine of ten, but about one magnetic run in fifty ended in another state."}, "notes": ["A learned potential took the relaxation's first steps, and DFT finished it. No distortion of lower symmetry was looked for, except any that an order of spins or orbitals brings, so the crystal may be unstable against one.", "The values with spin–orbit coupling rest on a further run, with no atom moved. All the others leave it out. In our tests on six compounds, our DFT code and VASP differed by 0.01 eV per atom on average in the coupling's effect on the formation energy.", "The hull is built from a list of measured and predicted phases of these elements, in the same method. Most of those were relaxed by a learned potential and then loosely by DFT, which in a few left the potential's cell as it was.", "In our tests the cohesive energies of 22 transition metals missed by 0.4 eV per atom on average, and a compound carries its elements' errors in proportion.", "A label such as I1 counts that element's sites, in the structure's order.", "The formation energy is relative to hcp Y (ferromagnetic in r²SCAN+rVV10, unlike the real metal; the moments lower that metal by about 40 meV per Y atom), fcc In and solid I₂.", "Our list of phases has no other structure of this formula, so none was compared.", "The gap of a halide in r²SCAN+rVV10 is typically 25 to 35% too narrow, by our tests."], "values": {"formation_energy_eV_per_atom": -1.212, "energy_above_hull_meV_per_atom": 45, "cohesive_energy_eV_per_atom": 3.35, "band_gap_eV": 1.4, "gap_is_direct": false, "least_direct_gap_eV": 1.6, "density_g_per_cm3": 4.64, "volume_Å3_per_atom": 42.41, "magnetic_order": "none", "formation_energy_with_spin_orbit_eV_per_atom": -1.193, "band_gap_with_spin_orbit_eV": 1.33, "least_direct_gap_with_spin_orbit_eV": 1.52, "dimensions_of_bonding": 2, "is_polar": false, "nearest_neighbours_Å": {"Y–I": 2.98, "In–I": 3.42}, "neighbours": {"Y": "6 I (2 at 2.98 and 4 at 3.07 Å) [YI₆ octahedron]", "In": "6 I (4 at 3.42 and 2 at 3.43 Å) [InI₆ octahedron, angles 78 to 102°]", "I1": "1 Y at 2.98 Å and 2 In at 3.42 Å", "I2": "2 Y at 3.07 Å (92° apart) and 1 In at 3.43 Å"}, "lowest_mixture_of_other_formulas": [{"formula": "YI3", "space_group": "R-3", "share_of_atoms": 0.667, "formation_energy_eV_per_atom": -1.624, "structure_is_from": "the Materials Project"}, {"formula": "InI", "space_group": "Cmcm", "share_of_atoms": 0.333, "formation_energy_eV_per_atom": -0.522, "structure_is_from": "the Materials Project"}], "energy_above_that_mixture_meV_per_atom": 45}, "structure": {"cell": {"a": 13.923, "b": 4.41, "c": 8.517, "beta": 103.29}, "sites": [["Y", "2a", 0, 0, 0], ["In", "2d", 0, 0.5, 0.5], ["I", "4i", 0.1336, 0, 0.3287], ["I", "4i", 0.3743, 0, 0.1029]], "relaxed_in": "r²SCAN+rVV10", "before_relaxation": {"source": "a calculated one from the Alexandria database", "space_group": "C2/m", "cell": {"a": 15.115, "b": 4.5, "c": 8.669, "beta": 101.09}, "sites": [["Y", "2a", 0, 0, 0], ["In", "2d", 0, 0.5, 0.5], ["I", "4i", 0.1197, 0, 0.3179], ["I", "4i", 0.3836, 0, 0.1051]]}}, "notes_on_the_results": {"notes": ["Through its 6 I, Y shares edges with 2 Y and 4 In. Through its 6 I, In shares edges with 4 Y and 2 In.", "The strongest bonds, judged by their lengths, form layers, and the shortest contact between those is I–I at 4.14 Å.", "No moments survive from a start with parallel spins.", "The band gap is indirect, from the zone-boundary point k = (0, 0, 0.5) to the zone-boundary point k = (1, 0, −0.5). The least direct gap lies at the zone-boundary point k = (1, 0, −0.5). Here k is in the reciprocal axes of the conventional cell."]}, "run_times": {"relaxation_and_ground_state": ["The learned potential PET-MAD, first guess at the structure, which DFT may not use (6 atoms): 11 s on 4 vCPUs (AMD EPYC).", "Our DFT code, r²SCAN+rVV10 single point, 2 runs (6 atoms): 6 s (24 k-points) and 11 s (36 k-points, spin-polarised) on 4 vCPUs (Intel Xeon).", "Our DFT code, r²SCAN+rVV10 relaxation (6 atoms, 36 k-points, 7 steps): 39 s on 4 vCPUs (Intel Xeon).", "Our DFT code, r²SCAN+rVV10 relaxation (6 atoms, 200 k-points, 3 steps): 22 s on 16 vCPUs (Intel Xeon).", "Our DFT code, r²SCAN+rVV10 single point with band energies (6 atoms, 36 k-points, bands at 99 k-points): 12 s on 16 vCPUs (Intel Xeon).", "Our DFT code, r²SCAN+rVV10 single point with band energies (6 atoms, 36 k-points, bands at 42 k-points): 11 s on 4 vCPUs (Intel Xeon).", "Our DFT code, r²SCAN+rVV10+SOC single point with band energies (6 atoms, 24 k-points, bands at 11 k-points): 6 s on 16 vCPUs (Intel Xeon).", "Together these used 16 vCPU-minutes."]}}